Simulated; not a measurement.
{"formula": "SnSe2", "space_group": "I-42d", "property": "large polarons", "method": {"name": "r²SCAN+rVV10, by Fröhlich's model and Feynman's solution of it, from the band masses, the Born charges and the vibrations at Γ, with the response to a field in r²SCAN", "program": "dft", "known_error": "In our tests on six simple semiconductors and halides, the electrons' coupling lay within 20% of the value that follows from measurements in five (listed by Devreese, arXiv:cond-mat/0004497) and was half of it in CuCl (whose measured phonon we took from memory), and holes, edges of d or f bands and compounds of Pb, Bi or Po weren't tested."}, "notes": ["Spin–orbit coupling is left out. Where an edge is made of the levels of Sn or Se, other than s levels, it can change that carrier's mass severalfold, and the other values change with the mass.", "Masses are in electron masses, at the polar phonons' energy from each band edge, and α is the Fröhlich coupling. The model leaves out short-range forces, which can trap a carrier whatever its α.", "The remaining notes are on the crystal's structure and ground state.", "The gap in r²SCAN+rVV10 is typically 20 to 30% too narrow, by our tests."], "caution": "Some of these results are doubtful; see the notes after them.", "values": {"electron_frohlich_coupling": null, "electron_polaron_binding_meV": null, "electron_polaron_mass_m_e": null, "hole_frohlich_coupling": null, "hole_polaron_binding_meV": null, "hole_polaron_mass_m_e": null, "mean_longitudinal_polar_phonon_meV": null}, "structure": {"cell": {"a": 5.818, "c": 10.801}, "sites": [["Sn", "4a", 0, 0, 0], ["Se", "8d", 0.2739, 0.25, 0.125]], "relaxed_in": "r²SCAN+rVV10", "starting_structure": "a calculated one from the Alexandria database"}, "ground_state": {"method": "r²SCAN+rVV10", "program": "dft", "energy_above_hull_meV_per_atom": 67, "magnetic_order": "none"}, "notes_on_the_results": {"notes": ["A polar vibration is so soft that the coupling depends on small errors in the forces. The lowest polar one lies at 45 cm⁻¹, and its kinetic energy is 90% Se. Adding (2.5 meV)² to the square of each vibration's energy changes the coupling by more than our limit of 8%.", "ε∞ is 6.97 and ε₀ is 11.1, and 1/ε∞ − 1/ε₀, as a mean over directions, is 0.0535. The longitudinal polar modes that screen most lie between 6 and 31 meV. One mean stands for them only roughly. Of all this, only ε∞ counts as a value.", "Electrons, at Γ: the conductivity mass is 0.21, and α uses ⟨√m⟩² = 0.21. Summed over the polar modes, α is 0.77, and with a mean phonon of 16 meV the length √(ħ/2mω) is 34.0 Å. The polaron is bound by 12.1 meV, and its mass is 0.24. None of these numbers for the electrons counts as a value, since they rest on that soft vibration.", "Holes, at Γ: the conductivity mass is 0.44, and α uses ⟨√m⟩² = 0.51. Summed over the polar modes, α is 1.22, and with a mean phonon of 15 meV the length √(ħ/2mω) is 22.1 Å. The polaron is bound by 18.9 meV, and its mass is 0.57. With the band's anisotropy, the coupling is taken to add to the polaron's mass as α = 1.44 would in a round band. By direction and band, the masses run from about 0.20 to 1.0 or more, so one mass stands for them only roughly. None of these numbers for the holes counts as a value, since they rest on that soft vibration.", "With so narrow a calculated gap, ε∞ and a light band's mass can be far off, and the polarons' values with them.", "The remaining notes are on the crystal's structure and ground state.", "The crystal lies 67 meV per atom above another structure of this formula, a measured one (COD 1548807) in space group P-3m1."]}, "run_times": {"this_property": ["r²SCAN+rVV10 finite-difference Γ-point phonons with their ground state (6 atoms, 147 k-points): 69 s on 16 vCPUs (Intel Xeon).", "r²SCAN DFPT permittivity and Born charges with their ground state (6 atoms, 147 k-points, further k-points of its own for the field's response): 20 s on 16 vCPUs (AMD EPYC).", "r²SCAN+rVV10 single point with band energies (6 atoms, 75 k-points, bands at 49 k-points): 14 s on 4 vCPUs (AMD EPYC).", "Together these used 25 vCPU-minutes."]}}